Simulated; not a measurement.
{"formula": "CsCeI4", "space_group": "C2/c", "property": "Bader charges", "method": {"name": "r²SCAN+U (U = 1 eV on Ce), with Bader's analysis of the density", "program": "our DFT code", "known_error": "In our tests on over 100 crystals, our DFT code's and VASP's mean charges of an element differed by 0.01 e in the median, and by about 0.3 e at most, in perchlorates, where our DFT code's match a calculation with all the electrons."}, "notes": ["A Bader charge is not an oxidation state: in a salt it's usually smaller, and in an alloy it also counts how the atoms share the space.", "Our own script averages the atoms' charges, and gives any maximum of the density on a bond between two like atoms of a non-metal or metalloid to those atoms.", "The values leave out spin–orbit coupling.", "The remaining notes are on the crystal's structure and ground state.", "In our tests on UO₂, CeO₂ and CeF₃, the gap in r²SCAN+U was about 1 to 3 eV too narrow (against the measured gaps in Chen and Kaltsoyannis, J. Phys. Chem. C 126, 11426, 2022; Lukens et al., Chemical Science, 2023; and Itoh et al., Journal of Luminescence, 2009).", "r²SCAN+U can choose the wrong magnetic order, or give one to a crystal that really has none."], "caution": "The crystal's structure or ground state is in some doubt; see the notes after the results.", "structure": {"cell": {"a": 9.863, "b": 15.83, "c": 7.756, "beta": 104.54}, "sites": [["Cs", "4e", 0, 0.1359, 0.25], ["Ce", "4e", 0, 0.4964, 0.25], ["I", "8f", 0.1015, 0.3435, 0.5357], ["I", "8f", 0.236, 0.0645, 0.9149]], "relaxed_in": "r²SCAN+U (U = 1 eV on Ce)", "starting_structure": "a calculated one from the Alexandria database"}, "values": {"mean_charges_e": {"Cs": 0.85, "Ce": 1.84, "I": -0.67}, "mean_basin_volumes_Å3": {"Cs": 41.4, "Ce": 21.9, "I": 51.6}}, "ground_state": {"method": "r²SCAN+U", "program": "our DFT code", "energy_above_hull_meV_per_atom": 58, "magnetic_order": "ferromagnetic", "kind_of_order_is_decided_in_this_method": false}, "notes_on_the_results": {"notes": ["The basins leave out 8% of the cell, where the density is under 0.001 electrons per bohr³.", "The remaining notes are on the crystal's structure and ground state.", "The magnetic order is undecided, since the lowest states are too close to rank with confidence."]}, "run_times": {"this_property": ["Our DFT code, r²SCAN+U single point with Bader charges (12 atoms, 80 k-points, spin-polarised): 1.7 min on 16 vCPUs (Intel Xeon)."]}}